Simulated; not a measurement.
{"formula": "Y3InTe2", "space_group": "Immm", "property": "band gap", "method": {"name": "HSE06, without phonons or spin–orbit coupling, but for the values that name the coupling", "program": "dft", "known_error": "In our tests HSE06 closed several narrow gaps, of up to 0.3 eV, and an optical one of 0.75 eV. A zero can also be false where the real crystal has a lower symmetry."}, "notes": ["The calculation keeps the crystal's symmetry, so it could miss a gap that needs orbitals or charges to order, or atoms to pair."], "structure": {"cell": {"a": 4.239, "b": 6.17, "c": 13.441}, "sites": [["Y", "2a", 0, 0, 0], ["Y", "4i", 0, 0, 0.3377], ["In", "2d", 0.5, 0, 0.5], ["Te", "4j", 0.5, 0, 0.1694]], "relaxed_in": "r²SCAN+rVV10", "starting_structure": "a calculated one from the Alexandria database"}, "values": {"band_gap_eV": 0.0, "band_gap_with_spin_orbit_eV": 0.0}, "ground_state": {"method": "r²SCAN+rVV10", "program": "dft", "energy_above_hull_meV_per_atom": 20, "band_gap_eV": 0.0, "band_gap_with_spin_orbit_eV": 0.0, "magnetic_order": "none"}, "notes_on_the_results": {"notes": ["When HSE06 is made self-consistent with spin–orbit coupling, there is still no gap."]}, "run_times": {"this_property": ["HSE06 single point with band energies (6 atoms, 135 k-points, bands at 8 k-points): 81 s on 16 vCPUs (AMD EPYC).", "r²SCAN+SOC single point with band energies (6 atoms, 160 k-points, with a search for the band edges over many further k-points): 13 s on 16 vCPUs (AMD EPYC).", "HSE06+SOC single point with band energies (6 atoms, 135 k-points, bands at 5 k-points): 2.4 min on 16 vCPUs (AMD EPYC).", "r²SCAN single point, 2 runs (6 atoms): 7 s (48 k-points) and 11 s (480 k-points) on 4 vCPUs (AMD EPYC).", "r²SCAN single point with band energies (6 atoms, 243 k-points, bands at 210 k-points): 6 s on 16 vCPUs (AMD EPYC).", "Together these used 67 vCPU-minutes."]}}